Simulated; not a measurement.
{"material": "C2/m Ni₃Sn₄(100) on Pm-3n Nb₃Au(100)", "family": "joints between two conductors", "design": {"substrate": "Nb3Au", "film": "Ni3Sn4", "fit": 1}, "method": "One abrupt interface between two stoichiometric slabs in vacuum, at 0 K, with the film strained to the substrate. Indices are on the axes of each space group's standard setting. Each crystal was relaxed beforehand in r²SCAN+rVV10 in VASP. The learned potential PET-MAD ranked its faces and endings, and with D3 chose the arrangement, and but for magnetic metals and some other magnets set the film's thinning and inner displacements and each slab's far face, which DFT holds as they are. r²SCAN+rVV10 in our DFT code (PAW, 480 eV, dipole correction) relaxed up to 6 Å on each side of the interface, and the same atoms of each slab alone, for up to three pairs of endings. The values are those of the pair with the highest work of separation less the cost of its two cuts, which is the potential's less what the bare slabs gain in DFT.", "check_against_measurements": {"summary": "The works were compared with published values for 30 pairs. The 6 pairs of solid elements, whose values rest on estimated surface energies, were 0.27 J/m² off (root mean square), but the 24 of a metal on a carbide, nitride or boride, mostly measured as liquid drops and then raised by 28% (the median by which the solid metals' calculated surface energies exceed their liquids' measured surface tensions), were 1.3 J/m² too high on average, and their differences hardly beat predicting none (1.15 against 1.26 J/m²). The work functions of 41 faces, nearly all of elements, were 0.31 eV off, and 0.11 eV too low on average. Works between other compounds, and the distance, are unchecked. About a fifth of the library was added after this comparison: most of its magnets, ordered alloys and semimetals, every crystal of over 24 atoms, and those with Pr, Nd or a noble gas.", "properties": {"work of separation": {"bar": "missed, with an error in a change of 1.18 J/m², against a bar of 0.45 and 1.44 for predicting no change", "least_change_taken_as_resolved": "1.45 J/m²"}, "contact potential": {"bar": "missed, with an error in a change of 0.41 eV, against a bar of 0.30 and 0.82 for predicting no change", "least_change_taken_as_resolved": "0.45 eV"}}}, "warnings": ["Nothing tests how far the two crystals would react in time, or whether this interface could be grown. Other faces, endings or oxygen contents can give very different values."], "caution": "Some of these results are doubtful; see the notes after them.", "substrate": {"formula": "Nb3Au", "space_group": "Pm-3n", "lattice_lengths_A": [5.203, 5.203, 5.203], "face": "(100)", "cells_in_the_ending": 1, "outer_planes_before_relaxing": "Nb, Nb₂Au at 1.3 Å, Nb at 2.6 Å", "on_the_relaxed_bare_face": "each element's outermost atom lies at a depth of 0.0 Å for Nb and 1.0 Å for Au", "bare_work_function_eV": 3.86}, "film": {"formula": "Ni3Sn4", "space_group": "C2/m", "lattice_lengths_A": [12.135, 4.041, 5.201], "face": "(100)", "cells_in_the_ending": 1, "outer_planes_before_relaxing": "Sn, Ni at 0.5 Å, Ni at 1.3 Å, Sn at 1.8 Å", "on_the_relaxed_bare_face": "each element's outermost atom lies at a depth of 0.0 Å for Sn and 0.7 Å for Ni", "note": "The lattice lengths are the unstrained crystal's, and the bare levels the strained film's.", "bare_work_function_eV": 4.49}, "fit": "4 cells of Ni₃Sn₄(100) on 3 of Nb₃Au(100), with [001] along [010], in 81.2 Å² and 116 atoms; the film is strained by +0.1% and −3.4% in the plane and +1.7% along its normal", "values": {"work_of_separation_J_per_m2": 3.41, "shortest_distance_across_A": 2.43, "contact_potential_eV": 0.63}, "standard_errors": {"work_of_separation_J_per_m2": 0.04, "contact_potential_eV": 0.03, "shortest_distance_across_A": 0.02}, "definitions": {"work_of_separation_J_per_m2": "The energy to part the interface into two relaxed slabs, with the film still strained.", "shortest_distance_across_A": "The shortest distance between an atom of the substrate and one of the film.", "contact_potential_eV": "The film's work function less the substrate's, on the bare faces that join.", "standard_errors": "Rough allowances for tied endings, a field in a slab, charge in r²SCAN's bands or a semimetal's gap on the k-mesh. They aren't statistical, and leave out the method's own error."}, "search": ["the learned potential PET-MAD, with D3's dispersion, relaxed 48 placings of 6 pairs of endings, and has a work of separation of 3.56 J/m² for this one", "Nb₃Au ends, before relaxing and in one cell of its face, in Nb, Nb₂Au at 1.3 Å, Nb at 2.6 Å", "Ni₃Sn₄ ends, before relaxing and in one cell of its face, in Sn, Ni at 0.5 Å, Ni at 1.3 Å, Sn at 1.8 Å"], "other_endings": ["in the same DFT with Ni₃Sn₄ ending in Ni, Sn at 0.8 Å, Sn at 2.0 Å, Ni at 2.5 Å, which ranks 0.02 J/m² behind: contact potential +0.57 eV and work of separation 3.49 J/m², with a bare work function of 4.43 eV for Ni₃Sn₄ and Ni–Nb nearest across (its joined cell's furthest atom, of Ni, moved 2.48 Å; less sure, for a rearranged joined cell and a rearranged bare slab)", "in the same DFT with Nb₃Au ending in Nb₂Au, Nb at 1.3 Å, Nb₂Au at 2.6 Å and Ni₃Sn₄ ending in Ni, Sn at 0.8 Å, Sn at 2.0 Å, Ni at 2.5 Å, which ranks 0.23 J/m² behind: contact potential −0.13 eV and work of separation 3.28 J/m², with a bare work function of 4.56 eV for Nb₃Au, a bare work function of 4.43 eV for Ni₃Sn₄ and Ni–Nb nearest across (its joined cell's furthest atom, of Ni, moved 1.95 Å; less sure, for a rearranged joined cell and a rearranged bare slab)", "another pair of endings ties with the first, in this ranking or in the potential's alone, so its values could have come first"], "bonding": "shortest distance across 2.43 Å (Ni–Nb, the film's atom first); contacts within 1.17 times their covalent radii and 0.7 Å of both atoms' shortest: Ni–Nb 18.5 per nm² at 2.43–3.23 Å, Sn–Au 4.9 per nm² at 2.67–3.19 Å, Sn–Nb 12.3 per nm² at 2.85–3.18 Å", "structure": {"cell_A": [[5.203, 0.0, 0.0], [0.0, 15.61, 0.0], [0.0, 0.0, 38.4]], "symbols": "Nb Nb Au Nb Nb Nb Au Nb Nb Nb Au Nb Nb Nb Au Nb Nb Nb Au Nb Nb Nb Au Nb Nb Nb Au Nb Nb Nb Au Nb Nb Nb Au Nb Nb Nb Au Nb Nb Nb Au Nb Nb Nb Au Nb Nb Nb Au Nb Nb Nb Au Nb Nb Nb Au Nb Sn Ni Sn Sn Ni Ni Sn Sn Ni Sn Sn Ni Ni Sn Sn Ni Sn Sn Ni Ni Sn Sn Ni Sn Sn Ni Ni Sn Sn Ni Sn Sn Ni Ni Sn Sn Ni Sn Sn Ni Ni Sn Sn Ni Sn Sn Ni Ni Sn Sn Ni Sn Sn Ni Ni Sn", "substrate_atoms": 60, "positions_from_the_learned_potential_A": [[1.24, 15.59, 7.59], [3.96, 15.59, 7.6], [2.6, 2.58, 7.47], [0.0, 2.59, 8.61], [2.6, 1.3, 10.03], [2.6, 3.91, 10.02], [0.0, 15.6, 10.1], [5.2, 2.59, 11.28], [1.3, 0.0, 12.63], [3.9, 0.0, 12.63], [2.6, 2.6, 12.63], [0.0, 2.58, 13.93], [2.62, 1.3, 15.28], [2.61, 3.9, 15.16], [0.02, 0.0, 15.26], [0.06, 2.58, 16.58], [1.29, 0.03, 17.94], [3.94, 0.02, 17.88], [2.68, 2.71, 17.75], [0.19, 3.21, 19.18], [1.24, 5.19, 7.59], [3.96, 5.19, 7.6], [2.6, 7.79, 7.47], [0.0, 7.8, 8.61], [2.6, 6.5, 10.03], [2.6, 9.11, 10.02], [0.0, 5.19, 10.1], [5.2, 7.8, 11.28], [1.3, 5.2, 12.63], [3.9, 5.2, 12.63], [2.6, 7.8, 12.63], [0.0, 7.83, 13.9], [2.6, 6.53, 15.22], [2.6, 9.13, 15.23], [5.18, 5.19, 15.15], [0.02, 7.84, 16.53], [1.3, 5.27, 17.6], [3.92, 5.27, 17.71], [2.65, 7.82, 17.77], [0.11, 7.77, 19.11], [1.24, 10.39, 7.59], [3.96, 10.39, 7.6], [2.6, 12.99, 7.47], [0.0, 13.0, 8.61], [2.6, 11.7, 10.03], [2.6, 14.31, 10.02], [0.0, 10.4, 10.1], [5.2, 13.0, 11.28], [1.3, 10.41, 12.63], [3.9, 10.41, 12.63], [2.6, 13.01, 12.63], [0.0, 13.05, 13.93], [2.6, 11.75, 15.17], [2.61, 14.33, 15.25], [5.19, 10.45, 15.19], [0.01, 13.05, 16.61], [1.28, 10.39, 17.69], [3.93, 10.4, 17.76], [2.61, 12.94, 17.73], [0.05, 12.59, 19.29], [2.29, 3.8, 30.93], [1.04, 1.85, 29.95], [4.76, 3.8, 29.28], [2.55, 1.84, 28.05], [5.15, 1.84, 27.49], [3.66, 3.8, 26.7], [1.06, 3.79, 26.17], [3.95, 1.87, 25.02], [2.55, 3.82, 24.12], [1.11, 5.74, 23.24], [3.99, 3.77, 22.04], [1.35, 3.73, 21.6], [5.02, 5.59, 20.45], [2.58, 1.69, 20.26], [2.29, 7.7, 30.93], [1.04, 5.75, 29.95], [4.76, 7.7, 29.28], [2.55, 5.75, 28.05], [5.15, 5.75, 27.49], [3.66, 7.7, 26.7], [1.06, 7.7, 26.17], [3.95, 5.77, 24.97], [2.53, 7.71, 24.05], [1.1, 9.68, 23.22], [3.99, 7.71, 21.96], [1.31, 7.71, 21.54], [5.07, 9.93, 20.44], [2.41, 5.73, 20.16], [2.29, 11.6, 30.93], [1.04, 9.65, 29.95], [4.76, 11.6, 29.28], [2.55, 9.65, 28.05], [5.15, 9.65, 27.49], [3.66, 11.6, 26.7], [1.06, 11.6, 26.17], [3.95, 9.64, 24.97], [2.56, 11.58, 24.1], [1.14, 13.52, 23.38], [4.0, 11.68, 22.0], [1.38, 11.72, 21.57], [5.12, 14.96, 20.01], [2.46, 9.65, 20.16], [2.29, 15.51, 30.93], [1.04, 13.55, 29.95], [4.76, 15.51, 29.28], [2.55, 13.55, 28.05], [5.15, 13.55, 27.49], [3.66, 15.51, 26.7], [1.06, 15.5, 26.17], [3.94, 13.52, 25.03], [2.54, 15.49, 24.22], [1.15, 1.87, 23.4], [4.08, 15.41, 22.33], [1.49, 15.49, 21.82], [5.13, 1.66, 21.03], [2.57, 13.77, 20.26]], "relaxed_positions_A": [[1.24, 15.59, 7.59], [3.96, 15.59, 7.6], [2.6, 2.58, 7.47], [0.0, 2.59, 8.61], [2.6, 1.3, 10.03], [2.6, 3.91, 10.02], [0.0, 15.6, 10.1], [5.2, 2.59, 11.28], [1.3, 0.0, 12.63], [3.9, 0.0, 12.63], [2.6, 2.6, 12.63], [0.01, 2.6, 13.91], [2.62, 1.28, 15.27], [2.62, 3.87, 15.2], [0.02, -0.02, 15.23], [0.09, 2.54, 16.55], [1.26, 0.03, 17.93], [3.95, 0.0, 17.86], [2.72, 2.68, 17.79], [0.25, 3.26, 19.22], [1.24, 5.19, 7.59], [3.96, 5.19, 7.6], [2.6, 7.79, 7.47], [0.0, 7.8, 8.61], [2.6, 6.5, 10.03], [2.6, 9.11, 10.02], [0.0, 5.19, 10.1], [5.2, 7.8, 11.28], [1.3, 5.2, 12.63], [3.9, 5.2, 12.63], [2.6, 7.8, 12.63], [0.01, 7.79, 13.9], [2.61, 6.49, 15.26], [2.58, 9.15, 15.25], [5.19, 5.19, 15.18], [0.04, 7.86, 16.54], [1.3, 5.25, 17.64], [3.95, 5.27, 17.73], [2.65, 7.81, 17.83], [0.14, 7.75, 19.16], [1.24, 10.39, 7.59], [3.96, 10.39, 7.6], [2.6, 12.99, 7.47], [0.0, 13.0, 8.61], [2.6, 11.7, 10.03], [2.6, 14.31, 10.02], [0.0, 10.4, 10.1], [5.2, 13.0, 11.28], [1.3, 10.41, 12.63], [3.9, 10.41, 12.63], [2.6, 13.01, 12.63], [-0.0, 13.02, 13.9], [2.59, 11.73, 15.17], [2.61, 14.3, 15.27], [5.18, 10.45, 15.19], [-0.01, 13.03, 16.6], [1.23, 10.38, 17.72], [3.92, 10.38, 17.75], [2.59, 12.93, 17.78], [-0.01, 12.73, 19.31], [2.28, 3.79, 30.99], [1.03, 1.84, 30.02], [4.74, 3.79, 29.35], [2.54, 1.83, 28.12], [5.14, 1.83, 27.56], [3.65, 3.79, 26.77], [1.05, 3.78, 26.24], [3.94, 1.85, 25.09], [2.56, 3.81, 24.2], [1.12, 5.73, 23.33], [3.99, 3.78, 22.09], [1.39, 3.75, 21.69], [5.04, 5.6, 20.5], [2.57, 1.69, 20.31], [2.28, 7.69, 30.99], [1.03, 5.74, 30.02], [4.74, 7.69, 29.35], [2.54, 5.74, 28.12], [5.14, 5.74, 27.56], [3.65, 7.69, 26.77], [1.05, 7.69, 26.24], [3.96, 5.76, 25.05], [2.54, 7.69, 24.13], [1.11, 9.65, 23.33], [4.01, 7.68, 22.02], [1.36, 7.69, 21.62], [5.06, 10.13, 20.19], [2.44, 5.7, 20.21], [2.28, 11.59, 30.99], [1.03, 9.64, 30.02], [4.74, 11.59, 29.35], [2.54, 9.64, 28.12], [5.14, 9.64, 27.56], [3.65, 11.59, 26.77], [1.05, 11.59, 26.24], [3.95, 9.63, 25.04], [2.57, 11.57, 24.15], [1.13, 13.49, 23.43], [4.01, 11.65, 22.01], [1.39, 11.63, 21.66], [5.14, 15.05, 20.04], [2.47, 9.58, 20.2], [2.28, 15.5, 30.99], [1.03, 13.54, 30.02], [4.74, 15.49, 29.35], [2.54, 13.54, 28.12], [5.14, 13.54, 27.56], [3.65, 15.49, 26.77], [1.05, 15.49, 26.24], [3.93, 13.52, 25.1], [2.52, 15.49, 24.27], [1.13, 1.88, 23.46], [4.06, 15.43, 22.36], [1.48, 15.49, 21.88], [5.13, 1.69, 21.06], [2.53, 13.76, 20.32]], "largest_force_eV_per_A": 0.108}, "notes_on_the_results": {"warnings": ["The joined cell has rearranged, moving an atom of Ni in Ni₃Sn₄ by 1.7 Å, and another search could end elsewhere."]}, "run_times": ["structure search with the learned potential PET-MAD and D3 (116 atoms): 320 s on 16 vCPUs (AMD EPYC).", "r²SCAN+rVV10 relaxation of a slab in our DFT code, 7 runs (56 to 116 atoms): 158 to 1,073 s each on 16 vCPUs (AMD EPYC, Intel Xeon).", "r²SCAN+rVV10 single point of a slab in our DFT code, 7 runs (56 to 116 atoms): 54 to 274 s each on 16 vCPUs (AMD EPYC, Intel Xeon)."]}